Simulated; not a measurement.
{"material": "amorphous SiO₂/largely crystalline HfO₂ with an oxide layer of 50% Li and 50% Lu", "family": "dipole layers between amorphous silica and largely crystalline hafnia", "design": {"dopant": "Li", "codopant": "Lu", "share": 50}, "added_cations_1e14_per_cm2": {"Li": 3.63, "Lu": 3.63}, "method": "Learned potentials made this structure. NEP89 quenched the two films, and PET-MAD relaxed them, and then, with every mass set to 25 u, melted the middle of the stack at 5000 K, held it at 3200 K for 4.5 ps, cooled it to 1400 K in 9 ps and then to 100 K, and relaxed it. r²SCAN at 500 eV (PAW, Γ point, dipole correction) then relaxed it for up to 12 steps, towards 0.12 eV/Å. Atoms tagged 0 stayed where the potentials put them, and those tagged 2 moved as one body. The undoped stacks' and crystalline oxides' values were calculated beforehand in the DFT code, with the same PAW files. A threshold shift is the vacuum step of a blank, which is the same stack with a layer of HfO₂, less this stack's.", "check_against_measurements": "This method missed its check: for six elements, differences between mean shifts were 0.32 V off, where 0.25 was allowed and predicting no change gives 0.44. That supports a large change's direction, and not its size. The other quantities are unchecked. No measured shift was compared for Li. No measured shift was compared for Lu.", "limits": "There is no silicon channel, gate metal or fixed charge, and the layer was put at the interface by hand. The potentials have no explicit long-range electrostatics. PET-MAD's energies favour large dipoles more than r²SCAN's do, so it probably exaggerates differences between layers. The slab's free faces can set its gap. The melt's height is fixed by an assumed volume for each oxide, which the added thickness mostly repeats.", "note": "This is one small glass. Its step scatters from glass to glass by 0.6 to 1.2 V, depending on the layer, so only the mean of many is a prediction. A state's shares are as the DFT code divides it among the atoms, and another division would give other shares.", "zero_of_the_shifts": "The blank only adds HfO₂ to HfO₂, which should shift nothing, yet its vacuum step lies 0.26 ± 0.05 V from that of the stack with no layer, for an unknown cause. So the zero of these shifts is unsure by about that much, and those from the blank were mostly more negative than the measured ones.", "threshold_shift_of_all_cells_V": {"mean": -0.632, "standard_error": 0.084, "cells": 128, "mean_from_the_stack_with_no_layer": -0.367}, "r2SCAN": {"vacuum_step_hafnia_less_silica_eV": -1.793, "slab_gap_eV": 3.685, "highest_filled_state_shares": {"O": 0.92, "Si": 0.02, "Hf": 0.01, "Lu": 0.03, "Li": 0.01}, "lowest_empty_state_shares": {"O": 0.4, "Si": 0.0, "Hf": 0.6, "Lu": 0.0, "Li": 0.0}, "threshold_shift_V": 0.517, "largest_force_left_eV_per_angstrom": 0.098, "dopants": {"Li": {"effective_coordination_number": 2.7, "oxygen_bond_angstrom": 1.959, "share_of_its_oxygens_on_Si": 0.55, "share_of_its_oxygens_on_Hf": 0.55}, "Lu": {"effective_coordination_number": 5.62, "oxygen_bond_angstrom": 2.221, "share_of_its_oxygens_on_Si": 0.47, "share_of_its_oxygens_on_Hf": 0.65}}, "Si_O_Si_bridges": 41, "oxygens_on_one_Si": 14, "O_O_bonds": 0}, "structure_from_the_learned_potentials": {"cell_angstrom": [10.5, 10.5, 28.0], "elements": "O O O O O O Si O Si Si Si O O O O O Si Si Si O O O O O O Si Si Si O O O Si O O O O Si O O O O Si O O O O Si Si O O Si Si O O Si O O O O O Si Si Si Si O O O Si O O O Si O O Hf O O Hf Hf Hf O O O Hf O O O O Hf O O O Hf O O Hf O O O O Hf O Hf O O Hf O O O O O O Hf Hf Hf O Hf Hf O O O Hf Hf O Hf O O O Hf O Hf O O O O O O O O Hf Hf O O Hf O O Lu O Li Lu O Li O Lu O Li O Lu Li O", "tags": "0100011001001011101011011001110111101000011011110111000011000001101010102222111211211221221221212221112212222111221111111222111212112121212222111111111111111111", "positions_angstrom": [[2.609, 7.785, 8.107], [7.51, 4.756, 10.792], [5.663, 5.964, 8.323], [4.306, 8.141, 6.158], [8.296, 1.01, 5.995], [6.442, 7.16, 11.762], [8.134, 0.589, 10.892], [8.242, 5.737, 7.318], [5.286, 4.387, 8.257], [9.924, 5.48, 12.789], [10.488, 8.053, 6.272], [6.395, 3.799, 7.248], [3.593, 3.596, 12.153], [2.153, 3.563, 5.538], [4.879, 3.894, 9.796], [1.307, 9.817, 9.215], [3.524, 4.429, 10.707], [8.825, 5.439, 5.832], [1.287, 8.22, 8.919], [3.838, 4.085, 7.595], [4.87, 0.974, 10.274], [3.759, 5.952, 11.017], [0.274, 1.742, 5.828], [9.495, 3.981, 12.28], [2.805, 6.897, 15.704], [6.728, 1.001, 6.325], [0.624, 3.317, 6.072], [5.308, 9.75, 15.53], [7.846, 6.977, 9.55], [9.686, 0.269, 10.568], [6.477, 1.127, 7.953], [5.729, 0.253, 9.153], [0.869, 6.067, 12.4], [7.134, 10.271, 9.937], [7.917, 2.24, 10.808], [6.797, 8.0, 7.342], [0.841, 3.433, 9.21], [1.538, 8.068, 5.754], [9.853, 0.628, 8.023], [2.889, 5.972, 6.083], [6.051, 10.086, 5.901], [1.307, 7.607, 11.964], [1.07, 1.865, 9.561], [4.785, 4.361, 5.178], [9.726, 5.385, 14.382], [2.114, 4.157, 9.907], [3.517, 4.118, 13.791], [0.237, 0.501, 9.352], [9.567, 6.902, 5.534], [9.865, 3.846, 9.778], [7.904, 0.082, 14.039], [7.607, 6.396, 11.043], [9.976, 4.324, 5.502], [4.895, 9.647, 8.223], [7.15, 6.618, 8.136], [6.222, 2.207, 5.341], [2.715, 0.277, 13.982], [1.178, 7.52, 10.347], [7.487, 4.775, 5.069], [0.604, 3.731, 7.627], [3.409, 4.463, 6.061], [5.507, 8.925, 6.904], [6.265, 3.812, 5.627], [8.72, 3.669, 10.89], [2.769, 7.961, 12.587], [0.049, 7.833, 7.924], [0.658, 7.544, 18.536], [2.859, 7.511, 6.523], [8.909, 6.565, 12.045], [9.984, 9.557, 5.923], [7.856, 0.19, 12.421], [9.77, 0.587, 6.416], [8.886, 3.595, 20.917], [1.893, 8.846, 20.924], [7.136, 10.26, 21.402], [3.636, 1.2, 22.931], [3.628, 4.768, 19.235], [2.742, 1.369, 15.571], [1.862, 3.534, 18.685], [5.388, 2.347, 22.505], [7.265, 6.955, 15.445], [9.384, 9.982, 16.757], [3.642, 8.891, 22.882], [8.94, 8.056, 15.961], [1.683, 4.862, 17.283], [1.889, 6.124, 21.114], [7.139, 6.451, 22.926], [0.196, 10.148, 19.317], [7.138, 5.01, 21.401], [1.889, 3.596, 20.92], [8.322, 8.054, 18.072], [5.391, 3.593, 20.918], [3.637, 10.259, 21.405], [5.64, 6.641, 18.212], [8.888, 8.844, 20.92], [5.592, 4.598, 18.491], [0.139, 6.45, 22.928], [5.386, 0.872, 21.116], [7.138, 1.201, 22.927], [6.103, 2.629, 18.471], [9.506, 6.549, 18.74], [8.627, 1.352, 14.714], [8.887, 2.348, 22.502], [3.639, 3.642, 22.876], [3.793, 10.258, 19.233], [1.89, 7.595, 22.506], [1.888, 0.874, 21.116], [0.137, 1.202, 22.929], [3.64, 6.449, 22.927], [3.214, 2.224, 17.878], [6.399, 10.491, 14.622], [0.319, 7.694, 15.399], [0.138, 10.261, 21.405], [3.638, 5.01, 21.4], [8.78, 9.933, 18.703], [8.594, 9.158, 14.313], [4.851, 1.191, 18.225], [1.161, 5.779, 15.6], [0.232, 2.421, 18.483], [4.631, 0.57, 16.302], [2.053, 4.632, 14.246], [5.389, 7.596, 22.502], [1.888, 2.347, 22.504], [0.137, 8.892, 22.88], [5.278, 8.443, 18.826], [8.469, 1.342, 18.231], [0.91, 2.021, 15.778], [8.888, 0.871, 21.114], [1.885, 9.198, 18.491], [5.386, 8.844, 20.917], [9.648, 1.547, 16.402], [7.538, 4.913, 19.2], [5.389, 6.122, 21.112], [10.458, 4.818, 19.331], [7.136, 8.893, 22.877], [5.722, 8.922, 16.881], [7.138, 3.644, 22.878], [6.779, 10.057, 19.261], [0.135, 3.643, 22.875], [0.138, 5.011, 21.402], [8.889, 7.596, 22.505], [8.889, 6.123, 21.114], [2.097, 9.95, 16.67], [8.89, 3.201, 18.821], [4.602, 5.358, 13.985], [9.428, 6.032, 16.867], [5.079, 6.709, 15.969], [3.819, 2.803, 14.667], [2.452, 6.314, 18.447], [4.592, 6.966, 12.602], [0.45, 8.693, 12.748], [3.497, 0.816, 12.236], [4.552, 8.618, 14.649], [2.084, 8.783, 14.59], [5.905, 4.72, 16.542], [5.728, 2.524, 10.766], [3.395, 7.88, 18.583], [7.954, 4.962, 15.667], [9.176, 8.515, 12.662], [8.821, 3.406, 16.812]]}, "structure_after_r2SCAN": {"cell_angstrom": [10.5, 10.5, 28.0], "elements": "O O O O O O Si O Si Si Si O O O O O Si Si Si O O O O O O Si Si Si O O O Si O O O O Si O O O O Si O O O O Si Si O O Si Si O O Si O O O O O Si Si Si Si O O O Si O O O Si O O Hf O O Hf Hf Hf O O O Hf O O O O Hf O O O Hf O O Hf O O O O Hf O Hf O O Hf O O O O O O Hf Hf Hf O Hf Hf O O O Hf Hf O Hf O O O Hf O Hf O O O O O O O O Hf Hf O O Hf O O Lu O Li Lu O Li O Lu O Li O Lu Li O", "tags": "0100011001001011101011011001110111101000011011110111000011000001101010102222111211211221221221212221112212222111221111111222111212112121212222111111111111111111", "positions_angstrom": [[2.609, 7.785, 8.107], [7.512, 4.582, 10.704], [5.663, 5.964, 8.323], [4.306, 8.141, 6.158], [8.296, 1.01, 5.995], [6.527, 6.944, 11.803], [8.156, 0.421, 10.815], [8.242, 5.737, 7.318], [5.286, 4.387, 8.257], [9.993, 5.223, 12.69], [10.488, 8.053, 6.272], [6.395, 3.799, 7.248], [3.644, 3.409, 12.046], [2.153, 3.563, 5.538], [4.907, 3.786, 9.748], [1.323, 9.754, 9.234], [3.55, 4.301, 10.649], [8.825, 5.439, 5.832], [1.284, 8.168, 8.918], [3.838, 4.085, 7.595], [4.96, 0.859, 10.337], [3.814, 5.815, 10.954], [0.274, 1.742, 5.828], [9.468, 3.737, 12.235], [2.852, 6.599, 15.589], [6.728, 1.001, 6.325], [0.624, 3.317, 6.072], [5.381, 9.408, 15.368], [7.859, 6.906, 9.557], [9.734, 0.209, 10.543], [6.477, 1.127, 7.953], [5.774, 0.203, 9.138], [0.936, 5.773, 12.243], [7.192, 10.128, 9.807], [7.875, 2.063, 10.786], [6.797, 8.0, 7.342], [0.86, 3.356, 9.184], [1.538, 8.068, 5.754], [9.853, 0.628, 8.023], [2.889, 5.972, 6.083], [6.051, 10.086, 5.901], [1.33, 7.348, 11.893], [1.146, 1.791, 9.5], [4.785, 4.361, 5.178], [9.818, 5.136, 14.283], [2.12, 4.087, 9.878], [3.564, 3.866, 13.677], [0.272, 0.454, 9.325], [9.567, 6.902, 5.534], [9.858, 3.672, 9.743], [7.94, -0.247, 13.902], [7.653, 6.208, 11.001], [9.976, 4.324, 5.502], [4.895, 9.647, 8.223], [7.15, 6.618, 8.136], [6.222, 2.207, 5.341], [2.836, -0.042, 13.824], [1.153, 7.377, 10.286], [7.487, 4.775, 5.069], [0.604, 3.731, 7.627], [3.409, 4.463, 6.061], [5.507, 8.925, 6.904], [6.265, 3.812, 5.627], [8.703, 3.474, 10.833], [2.784, 7.728, 12.499], [0.049, 7.833, 7.924], [0.792, 7.13, 18.36], [2.859, 7.511, 6.523], [8.988, 6.316, 11.953], [9.984, 9.557, 5.923], [7.87, -0.123, 12.293], [9.77, 0.587, 6.416], [9.008, 3.17, 20.743], [2.015, 8.421, 20.75], [7.258, 9.835, 21.229], [3.758, 0.775, 22.758], [3.744, 4.381, 19.07], [2.835, 1.068, 15.385], [1.977, 3.152, 18.515], [5.51, 1.922, 22.331], [7.313, 6.563, 15.315], [9.442, 9.628, 16.586], [3.764, 8.466, 22.709], [8.97, 7.696, 15.817], [1.788, 4.487, 17.131], [2.011, 5.699, 20.941], [7.261, 6.026, 22.753], [0.31, 9.743, 19.143], [7.26, 4.584, 21.227], [2.011, 3.171, 20.746], [8.433, 7.686, 17.934], [5.513, 3.168, 20.744], [3.76, 9.834, 21.232], [5.76, 6.259, 18.066], [9.01, 8.419, 20.747], [5.702, 4.203, 18.32], [0.262, 6.025, 22.755], [5.509, 0.447, 20.943], [7.261, 0.776, 22.753], [6.175, 2.231, 18.269], [9.615, 6.182, 18.597], [8.705, 1.0, 14.561], [9.009, 1.922, 22.328], [3.762, 3.217, 22.703], [3.892, 9.872, 19.074], [2.013, 7.17, 22.333], [2.011, 0.449, 20.942], [0.26, 0.777, 22.756], [3.762, 6.024, 22.754], [3.303, 1.84, 17.702], [6.427, 10.212, 14.461], [0.359, 7.387, 15.338], [0.26, 9.836, 21.231], [3.761, 4.584, 21.227], [8.892, 9.585, 18.526], [8.569, 8.806, 14.19], [4.936, 0.796, 18.037], [1.222, 5.477, 15.508], [0.356, 2.036, 18.283], [4.671, 0.201, 16.125], [2.092, 4.349, 14.128], [5.511, 7.171, 22.329], [2.01, 1.922, 22.331], [0.26, 8.467, 22.706], [5.408, 8.066, 18.651], [8.58, 0.993, 18.08], [0.981, 1.659, 15.552], [9.01, 0.446, 20.941], [1.998, 8.807, 18.307], [5.509, 8.419, 20.744], [9.748, 1.184, 16.232], [7.636, 4.507, 19.042], [5.511, 5.696, 20.938], [10.569, 4.428, 19.161], [7.258, 8.468, 22.703], [5.839, 8.602, 16.719], [7.26, 3.219, 22.705], [6.895, 9.679, 19.099], [0.258, 3.218, 22.702], [0.26, 4.586, 21.228], [9.011, 7.171, 22.332], [9.011, 5.698, 20.941], [2.165, 9.626, 16.52], [9.032, 2.843, 18.635], [4.653, 5.097, 13.898], [9.482, 5.653, 16.742], [5.137, 6.345, 15.843], [3.893, 2.536, 14.526], [2.571, 5.935, 18.29], [4.64, 6.789, 12.574], [0.455, 8.371, 12.743], [3.65, 0.557, 12.05], [4.646, 8.258, 14.501], [2.089, 8.494, 14.486], [5.967, 4.336, 16.379], [5.75, 2.459, 10.783], [3.528, 7.509, 18.371], [8.014, 4.578, 15.506], [9.18, 8.229, 12.536], [8.936, 3.04, 16.627]]}, "run_times": ["melt and quench of 2 cells with the learned potential PET-MAD, 64 runs (160 atoms): 1,886 to 5,383 s each on 4 vCPUs (AMD EPYC, Intel Xeon).", "r²SCAN relaxation, 128 runs (160 atoms): 102 to 1,441 s each on 16 vCPUs (AMD EPYC, Intel Xeon).", "HSE06 single point, 4 runs (160 atoms): 375 to 519 s each on 16 vCPUs (AMD EPYC)."]}